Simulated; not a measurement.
{"film": "amorphous In–Ga–Zn oxide (In:Ga:Zn = 5:1:6)", "defect": "an oxygen vacancy", "series": "Oxygen vacancies in amorphous In–Ga–Zn oxide (In:Ga:Zn = 5:1:6), from site to site", "method": "Plane-wave PAW DFT in our DFT code, at the one k-point (¼, ¼, ¼) and at the film's own fixed lattice. r²SCAN found the structures, with the middle of a smooth cutoff at 330 eV in the searches and then at 540 eV. HSE06, DD-PBE0 and HISS are single points at those structures, at 510 eV. DD-PBE0 has 1/ε∞ = 0.256 of exact exchange, by the film's calculated ε∞, and HISS is a double range-separated hybrid. An even number of electrons was relaxed without spin, and then tested for a lower magnetic state in r²SCAN, but in the hybrids only at saddles with a narrow gap. \"HSE06, relaxed\" is no single point, but has each structure converged again in HSE06. At each charge DFT relaxed starting structures about the site, and for a full shell that stayed there a learned potential proposed more. The lowest form at the site was taken, which needn't be the lowest in the cell. Where hops were searched, it then settled, step by step, into any lower minimum that it reaches with its electrons kept, either over less than 0.2 eV or, if that minimum is no hop away, by a way no higher than its lowest hop. Values are for the settled form unless they say otherwise. A vacancy lies at that O site of the perfect film which is left over when all O are matched to those by the least movement, so it can move while trapped electrons stay on some of the same metals. An ionised one often settles at another site, and its main level then includes that move. Annealing, which wasn't done, would let an ionised one find lower sites and the glass close up further about it, and so raise its levels. A formation energy has the Fermi level at the conduction edge, counts O from ½O₂ and H from ½H₂ at rest, and has Kumagai and Oba's correction for a charge's images. A level (q/q′) is the Fermi level at which those charges tie. Levels are counted from the same method's conduction edge in the perfect cell, with its atoms at rest, so a negative one is in the gap and a positive one in the band. That edge is at Γ, from a 2×2×2 mesh. Electrons that spread over more than a quarter of the atoms are the band's, and give no value. Atoms' shares and charges, lengths and harmonic wavenumbers are r²SCAN's. A free energy adds the ideal gas and three modes for each atom that comes or goes, and no other change in the film's vibrations or edges. To see whether the glass itself had relaxed, each full shell's form was undone, with any missing O put back in the best of up to 25 holes. A form one hop away wasn't, and may include such a gain. It's the end of one of the lowest few hops, and others may end lower. In, Ga and Zn count as bonded to O within 2.65, 2.35 and 2.5 Å, and to H within 2.45, 2.2 and 2.25. A bond to O is broken or made if it passes that by 0.15 Å on both sides. Coordinates are in Å from the O, the vacant site, the H or the middle of two H.", "film's_making": "The film is modelled by 7 cubic, periodic and stoichiometric cells of 162 atoms, with no surface and no hydrogen of their own. A learned potential cooled each from a melt, at 10 K/ps from 1,900 to 700 K, at no pressure. 1 more of this film's cells was dropped for beginning to crystallise. r²SCAN relaxed the cells to zero pressure, though a cube keeps a shear stress of about 1 GPa, and aged them: it put a vacancy (neutral, and +2) or a proton at each O, or a hydride beside each metal atom, relaxed, undid that and relaxed again, and kept any form that was over 0.04 eV lower with no O–O or metal–metal bond. A wider search can still find lower ones. A sputtered or ALD film isn't made so, and its structure may differ.", "known_errors": "At 34 sites r²SCAN's search was repeated with twice the effort and another seed. Of their 60 forms, 49 kept their energy within 0.05 eV. Seven came out lower, by up to 0.4 eV (about 30% of r²SCAN's gap), and four higher, by up to 0.75. Forms in five compositions were relaxed again in cells eight times as large, in r²SCAN at the lower cutoff and with no new search. Some bare vacancies then gave their electrons to the band, and fell by 0.4 to 1.5 eV (30% of r²SCAN's gap or more), so the small cell can hold forms that a film wouldn't. They were all three neutral ones whose filled level lay within 0.3 eV of the conduction edge, three of 13 from there to 0.7, and seven of nine at +1 within 0.6, but none of 13 deeper forms. With electrons kept at the defect, 39 levels moved by 0.05 eV (root mean square; 4% of that gap), and 81 formation energies by 0.06, but 20 others, in which more than five atoms move over 0.5 Å, by 0.18 (15%). At the same structures, 16 r²SCAN levels differed in VASP by 0.04 eV, and 40 formation energies by 0.07 (root mean squares; 3 and 5% of the gap). From each method's conduction edge, 29 levels lay on average 0.57 eV higher in r²SCAN than in the RPA with G₀W₀'s edge, and 0.40 higher in HSE06 (19 and 14% of G₀W₀'s gap). DD-PBE0's and HISS's differed from the RPA's by 2 and 5% of it (root mean squares), though their gaps are 17% wider. Where the ionised vacancy barely stays at its site, how far it settles depends on the search. ", "lab_check": "We found no measured thermodynamic level or formation energy of this defect in an amorphous film, so those and their trends with composition are unchecked. In crystalline ZnO, each method makes the vacancy deep, with no stable +1 charge, as is observed. Its filled level's depth there was 32% (1.0 eV) less than its absorption peak's energy in HSE06, which misses our bar of 0.8 eV, and 9 to 11% less in DD-PBE0 and HISS. With no bar set, 53 neutral vacancies' filled levels in amorphous InGaZnO₄ were compared with the mean optical depths of states in two sorts of transistor, which were put down to vacancies only by comparison with DFT. On average HSE06's were 17 and 31% too shallow, DD-PBE0's 36 and 13% too deep, and HISS's within 15%. HSE06's gap of amorphous InGaZnO₄ is 21% under measured ones, and DD-PBE0's and HISS's are 8 to 9% over.", "cell": {"atoms": "In30 Ga6 Zn36 O90", "side_Å": 12.76, "film's_density_g/cm³": 6.14}, "site": "cell 2, site 112 (InZn3), an O that was chosen at random, apart from its cell's others", "that_O_in_the_perfect_film": {"its_metals_(and_how_many_O_each_has)": "Zn at 1.93 Å (4 O), Zn at 1.95 Å (4 O), In at 2.03 Å (4 O), Zn at 2.43 Å (5 O)", "Bader_charge_e": -1.28, "electron's_potential_energy_over_the_mean_at_O_eV": 0.31, "atoms_within_3.5_Å_xyz": "O 0.00 0.00 0.00; Zn 1.48 0.20 -1.23; Zn 0.90 -0.22 1.72; In -0.98 -1.55 -0.88; Zn -1.15 1.31 -1.69; O 0.67 2.06 -1.39; Zn 1.01 2.72 0.42; O -0.64 -0.88 2.78; O -2.76 -1.33 0.07; O -1.36 -0.57 -2.70; O 1.53 1.71 2.06; O 0.47 -2.97 -1.04; O 2.02 -1.75 1.83; O -2.92 1.46 -0.76; O 3.21 -0.56 -0.87; O -0.70 3.22 1.13; O 1.59 -0.44 -3.08"}, "cell's_gap_eV": {"r²SCAN": 1.1, "HSE06": 2.17, "DD-PBE0": 2.92, "HISS": 3.07, "HSE06, relaxed": 2.24}, "calculated_static_permittivity_in_the_correction": 13.6, "charges": [{"charge": "+2", "starting_structures": "29, of which 1 went to another place or bonding", "film's_change": {"furthest_move": "In by 1.15 Å", "move_over_0.5_Å": "1 In, 4 Zn and 4 O", "bonds_broken": "2 In–O and 4 Zn–O", "bonds_made": "2 In–O and 6 Zn–O"}, "atoms_within_3.5_Å_xyz": "Zn 1.24 -0.50 -1.23; O 0.56 1.36 -1.09; Zn -1.34 1.03 -1.73; Zn 1.39 -0.33 2.07; O 0.38 -2.38 -1.01; O -0.48 -0.77 2.49; Zn 1.07 2.65 0.43; O -2.73 -1.08 0.07; O 1.60 1.64 2.07; O -1.48 -0.72 -2.65; In -1.78 -2.34 -1.20; O 2.15 -2.05 1.49; O 3.18 -0.69 -0.84; In -2.68 -0.42 2.16; O -0.64 3.23 1.10; O -3.03 1.56 -0.80", "formation_energy_eV": {"r²SCAN": 2.05, "HSE06": 2.31, "DD-PBE0": 2.98, "HISS": 3.49, "HSE06, relaxed": 2.39}, "of_which_the_images'_correction_in_r²SCAN_eV": 0.26, "a_lower_form_one_hop_away": {"hop": "the vacancy moves", "barrier_in_r²SCAN_eV": 0.31, "formation_energy_eV": {"r²SCAN": 1.86, "HSE06": 2.17, "DD-PBE0": 2.84, "HISS": 3.26}}}, {"charge": "+1", "starting_structures": "2, of which 1 gave electrons to the conduction band", "trapped_electrons": {"of_the_highest_filled_level": "In with 3 O has 21% (and gains 0.44 e), Zn with 3 O has 11% (and gains 0.16 e)", "closest_of_those_metals": "In–Zn at 2.73 Å, against 3.04 in the perfect film"}, "film's_change": {"furthest_move": "In by 0.41 Å", "bonds_broken": "1 Zn–O"}, "trapped_electrons'_Kohn–Sham_level_eV": {"r²SCAN": -0.62, "HSE06": -1.26, "DD-PBE0": -1.97, "HISS": -1.87, "HSE06, relaxed": -1.23}, "formation_energy_eV": {"r²SCAN": 2.84, "HSE06": 2.9, "DD-PBE0": 3.25, "HISS": 3.61, "HSE06, relaxed": 2.95}, "of_which_the_images'_correction_in_r²SCAN_eV": 0.12}, {"charge": "0", "starting_structures": "39, of which 9 gave electrons to the conduction band", "trapped_electrons": {"of_the_highest_filled_level": "In with 3 O has 16% (and gains 0.63 e), Zn with 3 O has 11% (and gains 0.25 e), Zn with 3 O has 10% (and gains 0.24 e)", "closest_of_those_metals": "In–Zn at 2.58 Å, against 3.04 in the perfect film"}, "film's_change": {"furthest_move": "In by 0.54 Å", "move_over_0.5_Å": "1 In", "bonds_broken": "1 Zn–O"}, "atoms_within_3.5_Å_xyz": "In -0.69 -1.19 -0.60; Zn 0.95 -0.24 1.55; Zn 1.49 0.08 -1.15; O 0.63 1.88 -1.25; Zn -1.20 1.33 -1.85; O -0.56 -0.83 2.65; O -2.63 -1.32 0.11; O -1.36 -0.56 -2.57; Zn 1.02 2.78 0.47; O 1.53 1.66 2.04; O 0.44 -2.94 -1.02; O 2.06 -1.77 1.81; O -2.92 1.48 -0.78; O 3.25 -0.60 -0.86; O 1.62 -0.46 -3.04", "trapped_electrons'_Kohn–Sham_level_eV": {"r²SCAN": -0.47, "HSE06": -1.09, "DD-PBE0": -1.79, "HISS": -1.61, "HSE06, relaxed": -1.14}, "formation_energy_eV": {"r²SCAN": 2.59, "HSE06": 2.37, "DD-PBE0": 2.39, "HISS": 2.72, "HSE06, relaxed": 2.37}}], "level_(+2/0)_from_the_conduction_edge_eV": {"r²SCAN": 0.27, "HSE06": 0.03, "DD-PBE0": -0.3, "HISS": -0.39, "HSE06, relaxed": -0.01}, "that_level_with_the_lower_forms_one_hop_away_eV": {"r²SCAN": 0.36, "HSE06": 0.1, "DD-PBE0": -0.22, "HISS": -0.27}, "stable_charge_at_the_conduction_edge,_before_any_hop": {"r²SCAN": "+2", "HSE06": "+2", "DD-PBE0": "0", "HISS": "0", "HSE06, relaxed": "0"}, "those_methods_agree_on_it": false, "levels_with_every_charge_at_the_chosen_site_eV": {"(+2/+1)": {"r²SCAN": 0.79, "HSE06": 0.6, "DD-PBE0": 0.27, "HISS": 0.13, "HSE06, relaxed": 0.55}, "(+1/0)": {"r²SCAN": -0.25, "HSE06": -0.53, "DD-PBE0": -0.86, "HISS": -0.9, "HSE06, relaxed": -0.57}}, "correlation_energy_U_there,_the_second_electron's_level_less_the_first's_eV": {"r²SCAN": -1.04, "HSE06": -1.13, "DD-PBE0": -1.13, "HISS": -1.02, "HSE06, relaxed": -1.13}, "note_on_the_runs": "A run of rough relaxations has up to four, with the time of all and the steps of the longest.", "run_times": ["rough r²SCAN relaxations of a search, in our DFT code, 29 runs (161 to 162 atoms): 50 to 558 s each on 8 vCPUs (AMD EPYC, Intel Xeon).", "relaxations with a learned potential, and not DFT, 2 runs (161 atoms): 5 to 6 s each on one shared H100.", "r²SCAN relaxation and single point, in our DFT code, 4 runs (161 to 162 atoms): 164 to 623 s each on 8 vCPUs (AMD EPYC).", "single points in HSE06, DD-PBE0, HISS, with the search for lower states, in our DFT code, 4 runs (161 to 162 atoms): 40 to 139 s each on one H200.", "HSE06 relaxation and single point, in our DFT code, 4 runs (161 to 162 atoms): 23 to 61 s each on one H200.", "the molecule O₂ in each method, in our DFT code (2 atoms): 66 s on one H200.", "r²SCAN force constants by finite differences, in our DFT code (162 atoms): 283 s on 8 vCPUs (AMD EPYC).", "single points in r²SCAN, HSE06, DD-PBE0, HISS, with the search for lower states, in our DFT code (162 atoms): 124 s on one H200.", "single points in HSE06, with the search for lower states, in our DFT code (162 atoms): 35 s on one H200."]}